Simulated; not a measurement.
{"formula": "SnO", "space_group": "P4/nmm", "property": "relaxed structure and ground state", "method": {"name": "AM05", "program": "VASP 6.6.1", "in_general": "The crystal is relaxed with density functional theory in VASP, a plane-wave PAW code, using AM05, a GGA functional, with spin. DFT starts from a learned potential's guess (PET-MAD or PET-OMat) where that lies near the starting structure, and from the starting structure too where the guess goes far. A few collinear magnetic orders are tried wherever a moment survives, and the relaxation keeps the starting symmetry unless such an order lowers it. All this is at 0 K, for perfectly ordered crystals, without zero-point energy, spin–orbit coupling, a Hubbard U or long-range dispersion forces. VASP gives the energies, forces and stresses, and our own optimiser moves the atoms and the cell, with the stress corrected for the finite cutoff."}, "structure": {"origin_choice": 2, "cell": {"a": 3.812, "c": 4.85}, "sites": [["Sn", "2c", 0.25, 0.25, 0.2373], ["O", "2a", 0.75, 0.25, 0]], "relaxed_in": "AM05", "starting_structure": "a measured one from the Crystallography Open Database", "before_relaxation": {"space_group": "P4/nmm", "origin_choice": 2, "cell": {"a": 3.799, "c": 4.841}, "sites": [["Sn", "2c", 0.25, 0.25, 0.2369], ["O", "2a", 0.75, 0.25, 0]]}}, "values": {"volume_Å3_per_atom": 17.62, "density_g_per_cm3": 6.35, "band_gap_eV": 0.09, "least_direct_gap_eV": 1.99, "magnetic_order": "none"}, "measured": ["Measured at an unlisted temperature: a = 3.799 Å and c = 4.841 Å (Izumi, Journal of Solid State Chemistry, 1981; COD 1100021). The relaxed volume is 0.9% larger. In the measured cell, the relaxed fractional coordinates put every atom within 0.01 Å of its measured place."], "notes_on_the_results": {"notes": ["Relaxed SnO: space group P4/nmm, 4 atoms in the primitive cell, 17.62 Å³ per atom, 6.35 g/cm³", "Neighbours: Sn has 4 O at 2.23 Å [SnO₄, all to one side, with angles of 75 and 118°]. O has 4 Sn at 2.23 Å. The shortest Sn–Sn distance is 3.54 Å.", "The strongest bonds, judged by their lengths, form layers, and the shortest contact between those is Sn–Sn at 3.71 Å.", "Elemental O couldn't be calculated in AM05, so there is no formation energy.", "Magnetism: no moments survive from a start with parallel spins.", "Band gap (AM05): 0.09 eV, indirect, from a point near k = (0.06, 0.06, 0) to M. The least direct gap is 1.99 eV, at M. Here k is in the reciprocal axes of the conventional cell."]}, "run_times": {"this_calculation": ["VASP, AM05 single point (4 atoms, 64 k-points, spin-polarised, light settings): 22 s on 16 vCPUs (AMD EPYC).", "The learned potential PET-OMat, finite-difference Hessian to precondition DFT's relaxation, 2 runs (4 atoms): 6 to 8 s each on 4 vCPUs (AMD EPYC).", "VASP, AM05 relaxation, 2 runs (4 atoms): 52 s (256 k-points, 3 steps) and 72 s (150 k-points, 5 steps) on 16 vCPUs (AMD EPYC).", "VASP, AM05 single point with band energies (4 atoms, 256 k-points, bands at 175 k-points): 33 s on 16 vCPUs (AMD EPYC).", "Together these used 49 vCPU-minutes."]}}